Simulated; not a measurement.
{"film": "amorphous ZnSnO₃", "guest": "Mg", "method": "Plane-wave PAW DFT in our DFT code, at Γ, in fixed periodic cells with one added atom of the guest. Many starts were proposed by a learned potential, and r²SCAN found every structure here, with a cutoff of 330 eV, coarse grids and a held total spin. Energies are single points at those structures, with a free spin and the program's search for lower electronic states, in r²SCAN, r²SCAN+rVV10 and PBEsol at 570 eV, and in HSE06 and DD-PBE0 at 510 eV. (The cutoffs are smooth, and the program's warnings quote their upper ends, 10% higher.) Another method may prefer another site, spin or path than r²SCAN's. DD-PBE0 is PBE0 with 1/ε∞ of exact exchange, here 0.24. A full shell with a wide gap was tested for a magnetic state only in r²SCAN. There is no spin–orbit coupling, and no thermal or zero-point term. A cell's highest filled and lowest empty Kohn–Sham levels are given where they lie at the guest, shifted for its images, which can put them outside the gap.", "cells": "The film is modelled by 6 periodic cells, with no surface, which were chosen from 8 for a low energy and a wide gap. First the learned potential PET-MAD-S 1.6 quenched them from the melt at a median rate of about 60 K/ps, with springs to keep hot anions from pairing. r²SCAN, in an earlier build of our DFT code, then aged each by keeping whichever of over 100 local disturbances lowered it, and r²SCAN+rVV10 relaxed it to zero stress. This record uses 2 of them.", "check_against_measurements": "We found no measured energy of solution or charge level to check these against. Ten ions' bonds in silica, two silicate glasses and As₂Se₃ were a mean of 3.7% from those in X-ray absorption, and mostly too long, which missed our mark of 3%. The measured ions have compensating charges nearby, which these lack, and six are in a glass of another composition.", "known_errors": "Cells scatter by a median 0.14 eV, and in 10 trials another seed's first search moved the stablest energy by a mean of 0.15 eV (each about 6% of a typical one), and at worst by 0.65 eV. In cells four times as large, 9 energies at charge +1 moved by a mean of 0.02 eV (about 1%), 16 at +2 by 0.10 eV (2%), and 10 at higher charges by 0.25 eV (5%), and at worst by 0.53 eV. About a tenth of charged sites have a potential that is centred away from the guest, and can be further off. VASP's r²SCAN, at the same structures, differed from 21 energies of solution by a mean of 0.04 eV (1.5%). A search twice as hard found a site over 0.1 eV lower for 16 of 81 charges, and ended that much higher for 3. Real films have rarer and deeper sites, and other defects, than a few small cells do, and their density may differ.", "film_alone": {"atoms_in_a_cell": {"O": 63, "Sn": 21, "Zn": 21}, "density_g_per_cm3": 6.42, "r²SCAN_permittivity_at_Γ_as_a_median_of_three_cells": {"static": 15.03, "optical": 4.12}, "gap_at_Γ_eV": {"r²SCAN": 1.27, "r²SCAN+rVV10": 1.23, "PBEsol": 0.72, "HSE06": 2.41, "DD-PBE0": 3.04}}, "definitions": "An energy of solution is that of moving one atom from its own crystal (hcp Mg, relaxed in each semilocal method on a dense mesh), or from the vacuum, to the lowest site found in a cell. Any electrons go to or from the middle of that method's gap. A real contact sets another Fermi level, and each eV higher adds the charge × 1 eV, so a negative energy needn't mean that the metal dissolves. A charge is the whole cell's, and needn't be the guest's oxidation state. Its images are corrected by Kumagai and Oba's scheme. Charges from 0 to +2 were tried. A learned potential relaxed over 100 starts in a cell, in its voids and its bonds, and at each charge r²SCAN relaxed the lowest few and some others. In cell 2 r²SCAN also started from low sites found there for Cu. The guest replaces no atom, so a slow reaction with the film could end lower. A charge has values only if r²SCAN leaves no loose electron, hole or spin in the film in at least half of the cells, though the film's own bonds may take up or give a pair of electrons. A level under 0 or over the gap lies in a band. Two of the film's atoms count as bonded up to 0.33 Å over their covalent radii's sum, unless both are Si, Ge, B or P and they share two or more N, O or C neighbours. A bond is listed as broken or made only if their distance also changes by over 0.5 Å, and a metal's contacts with metals, Si or Ge aren't listed.", "stablest_charge_at_mid-gap": {"r²SCAN": "+2", "r²SCAN+rVV10": "+2", "PBEsol": "+2", "HSE06": "+2", "DD-PBE0": "+2"}, "its_mean_energy_of_solution_eV": {"from_its_crystal": {"r²SCAN": -5.07, "r²SCAN+rVV10": -5.23, "PBEsol": -5.08}, "from_the_free_atom": {"r²SCAN": -6.78, "r²SCAN+rVV10": -7.05, "PBEsol": -6.8, "HSE06": -6.98, "DD-PBE0": -7.01}}, "methods_agree_on": {"the_sign_from_its_crystal": true, "the_sign_from_the_free_atom": true}, "by_charge": {"+2": {"mean_from_its_crystal_eV": {"r²SCAN": -5.07, "r²SCAN+rVV10": -5.23, "PBEsol": -5.08}, "mean_from_the_free_atom_eV": {"r²SCAN": -6.78, "r²SCAN+rVV10": -7.05, "PBEsol": -6.8, "HSE06": -6.98, "DD-PBE0": -7.01}, "r²SCAN_lowest_sites": {"cell 1": {"from_its_crystal_eV": -4.99, "charge_correction_in_that_eV": 0.5, "film's_bonds_changed": "none", "neighbours_Å": "O 1.98, O 2.02, O 2.06, O 2.11, O 2.17, O 2.21", "guest's_Bader_charge_e": 1.75, "cell's_moment_μB": 0, "atoms_within_3.6_Å_of_the_guest_xyz": "O -1.60 0.30 1.12; O 1.69 0.87 0.69; O 1.11 -1.02 -1.41; O -0.29 -1.94 0.78; O -0.55 1.80 -1.09; O -1.57 -0.72 -1.38; Sn -2.35 -1.64 0.26; Sn 2.82 0.00 -0.87; Sn -1.79 2.28 0.56; O 2.59 -1.53 0.67; Sn 1.18 -2.88 -0.17; Sn -0.27 -1.48 -2.85; O 0.54 -0.42 3.22; Sn -2.34 0.98 -2.27; Sn 2.35 0.03 2.52; O -0.13 3.26 1.37; O 2.31 1.45 -2.28; Zn 1.78 2.81 1.29"}, "cell 2": {"from_its_crystal_eV": -5.15, "charge_correction_in_that_eV": 0.44, "film's_bonds_changed": {"broken": {"Sn–O": 2, "Zn–O": 2}, "made": {"Sn–O": 3, "Zn–O": 1}}, "neighbours_Å": "O 1.91, O 2.06, O 2.07, O 2.09, O 2.23", "guest's_Bader_charge_e": 1.76, "cell's_moment_μB": 0, "atoms_within_3.6_Å_of_the_guest_xyz": "O 0.68 -1.77 -0.27; O -1.07 0.13 1.76; O -1.90 -0.67 -0.49; O 1.48 0.76 1.27; O 1.42 1.12 -1.31; O -0.03 2.73 1.09; Zn 2.72 -0.67 1.12; Sn 0.14 1.40 2.70; Sn -2.46 -1.22 1.45; Zn -2.98 0.98 -0.48; Zn 0.44 -2.32 -2.12; Sn 1.97 2.50 0.34; Zn 0.20 2.41 -2.21; O -1.74 2.46 -1.58"}}}}, "charges_with_no_value": {"0": "In r²SCAN an electron lies in the film, away from the guest, in most or all of the cells.", "+1": "In r²SCAN an electron lies in the film, away from the guest, in most or all of the cells."}, "run_times": ["the guest's starting places, by geometry alone, 2 runs: 6 to 11 s each on 4 vCPUs (AMD EPYC 9755).", "relaxations with a learned potential, and not DFT, 12 runs (106 atoms): 3 to 23 s each on one shared H100.", "relaxations at each charge, in r²SCAN at the searches' cutoff, in our DFT code, 2 runs (106 atoms): 29 to 31 s each on one H100.", "single points in r²SCAN, then r²SCAN+rVV10, then PBEsol, with the search for lower states, in our DFT code, 4 runs (105 to 106 atoms): 123 to 196 s each on 8 vCPUs (AMD EPYC, AMD EPYC 9755).", "single points in HSE06, then DD-PBE0, with the search for lower states, in our DFT code, 2 runs (105 atoms): 32 to 37 s each on one H200.", "relaxations of the film with the guest taken out, in r²SCAN at the searches' cutoff, in our DFT code, 2 runs (105 atoms): 83 to 210 s each on 4 vCPUs (AMD EPYC 9755).", "single points in HSE06, then DD-PBE0, with the search for lower states, in our DFT code, 2 runs (106 atoms): 28 to 29 s each on one H100.", "relaxations at each charge, in r²SCAN at the searches' cutoff, in our DFT code (106 atoms): 74 s on 4 vCPUs (AMD EPYC 9755).", "single points in r²SCAN, with the search for lower states, in our DFT code (105 atoms): 61 s on 8 vCPUs (AMD EPYC 9755).", "the free atom in r²SCAN, in our DFT code (1 atoms): 39 s on 8 vCPUs (AMD EPYC).", "the free atom in r²SCAN+rVV10, in our DFT code (1 atoms): 51 s on 8 vCPUs (AMD EPYC).", "the free atom in PBEsol, in our DFT code (1 atoms): 7 s on 8 vCPUs (AMD EPYC).", "the free atom in HSE06, in our DFT code (1 atoms): 27 s on 8 vCPUs (AMD EPYC).", "the free atom in DD-PBE0, in our DFT code (1 atoms): 25 s on 8 vCPUs (AMD EPYC).", "the guest's own crystal, relaxed in r²SCAN, in our DFT code (2 atoms): 18 s on 8 vCPUs (AMD EPYC).", "the guest's own crystal, relaxed in r²SCAN+rVV10, in our DFT code (2 atoms): 13 s on 8 vCPUs (AMD EPYC).", "the guest's own crystal, relaxed in PBEsol, in our DFT code (2 atoms): 9 s on 8 vCPUs (AMD EPYC)."]}